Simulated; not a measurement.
{"formula": "RbMnNpO6", "space_group": "P312", "property": "electric field gradients and quadrupole couplings", "method": {"name": "r²SCAN+U (U = 1.7 eV on Mn and 1 eV on Np)", "program": "dft", "known_error": "In our tests on 74 crystals, none a known magnet or with a U, 83 quadrupole couplings lay typically 10% from the measured ones, but small ones can be far off, and in four salts with nearly degenerate d orbitals Fe's Mössbauer splittings were mostly 1.6 to 3 times too large."}, "notes": ["The gradients are for atoms at rest. Vzz is the tensor's principal value of largest size. A coupling is the size of eQVzz/h, for the isotope's tabulated quadrupole moment Q (Stone, IAEA, INDC(NDS)-0833, 2021).", "Spin–orbit coupling is left out, which can move the gradients at and beside Np. In our tests it moved some heavy elements' by next to nothing, and Bi's in Bi₂Se₃ by over half.", "The gradients are those of the magnetic state, whose order, uneven filling of the orbitals or slight distortion can give a site a gradient or an asymmetry that the structure's symmetry forbids. Where it makes a site's atoms differ, the largest is given. An NQR line leaves out the hyperfine field of that order, which would split it.", "The remaining notes are on the crystal's structure and ground state.", "In our tests on oxides, the gap in r²SCAN with a U missed measured ones by 0.5 eV on average, and was about as often too wide as too narrow.", "With spin–orbit coupling a gap in r²SCAN+U is usually too narrow, so it needn't be nearer the real one than the gap without.", "r²SCAN+U can choose the wrong magnetic order, or give one to a crystal that really has none."], "caution": "Some of these results are doubtful; see the notes after them.", "values": {"sites": {"Rb": {"Vzz_1e21_V_per_m2": -6.39, "asymmetry": 0.0, "isotope": "87Rb", "quadrupole_coupling_size_MHz": 20.6, "highest_NQR_line_MHz": 10.3}, "Mn": {"Vzz_1e21_V_per_m2": -0.34, "asymmetry": 0.0, "Vzz_axis": "along c", "isotope": "55Mn", "quadrupole_coupling_size_MHz": 2.73, "highest_NQR_line_MHz": 0.82}, "Np": {"Vzz_1e21_V_per_m2": null}, "O": {"Vzz_1e21_V_per_m2": 5.41, "asymmetry": 0.84, "isotope": "17O", "quadrupole_coupling_size_MHz": 3.35, "highest_NQR_line_MHz": 0.91}}}, "structure": {"cell": {"a": 5.249, "c": 6.304}, "sites": [["Rb", "1a", 0, 0, 0], ["Mn", "1d", "1/3", "2/3", 0.5], ["Np", "1f", "2/3", "1/3", 0.5], ["O", "6l", 0.0151, 0.385, 0.6678]], "relaxed_in": "r²SCAN+U (U = 1.7 eV on Mn and 1 eV on Np)", "starting_structure": "a calculated one from the Alexandria database"}, "ground_state": {"method": "r²SCAN+U", "program": "dft", "energy_above_hull_meV_per_atom": 125, "magnetic_order": "ferromagnetic", "kind_of_order_is_decided_in_this_method": false}, "notes_on_the_results": {"notes": ["In 10²¹ V/m², Vzz comes out as +45.6 (asymmetry 0.00) at Np. That isn't given as a value, since the f shell may be partly filled, and this calculation can't be relied on for which of its orbitals are filled.", "By Löwdin's projections, Mn's d orbitals hold 5.00 electrons, and dxy + dx²−y² − (dxz + dyz)/2 − dz² is +0.02, with z along the axis of Vzz. These counts move charge from anions to cations, so they compare only between sites with like neighbours, and to about 0.03 electron. A positive imbalance makes Vzz more positive, but uneven p orbitals, which aren't counted, often outweigh it.", "Where the asymmetry is near 1, Vzz's sign and axis say little.", "The remaining notes are on the crystal's structure and ground state.", "The magnetic order is undecided, since the lowest states are too close to rank with confidence."]}, "run_times": {"this_property": ["r²SCAN+U single point with electric field gradients (9 atoms, 294 k-points, spin-polarised): 65 s on 4 vCPUs (Intel Xeon).", "r²SCAN+U single point (9 atoms, 294 k-points, spin-polarised): 60 s on 4 vCPUs (Intel Xeon).", "Together these used 8.3 vCPU-minutes."]}}